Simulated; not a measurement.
{"material": "amorphous SiO₂/largely crystalline HfO₂ with an oxide layer of 75% Sc and 25% Al", "family": "dipole layers between amorphous silica and largely crystalline hafnia", "design": {"dopant": "Sc", "codopant": "Al", "share": 25}, "added_cations_1e14_per_cm2": {"Al": 1.81, "Sc": 5.44}, "method": "Learned potentials made this structure. NEP89 quenched the two films, and PET-MAD relaxed them, and then, with every mass set to 25 u, melted the middle of the stack at 5000 K, held it at 3200 K for 4.5 ps, cooled it to 1400 K in 9 ps and then to 100 K, and relaxed it. r²SCAN at 500 eV (PAW, Γ point, dipole correction) then relaxed it for up to 12 steps, towards 0.12 eV/Å. Atoms tagged 0 stayed where the potentials put them, and those tagged 2 moved as one body. The undoped stacks' and crystalline oxides' values were calculated beforehand in the DFT code, with the same PAW files. A threshold shift is the vacuum step of a blank, which is the same stack with a layer of HfO₂, less this stack's.", "check_against_measurements": "This method missed its check: for six elements, differences between mean shifts were 0.32 V off, where 0.25 was allowed and predicting no change gives 0.44. That supports a large change's direction, and not its size. The other quantities are unchecked. Measured with Al alone, in other stacks: +40 mV for each 10¹⁴/cm² (Suarez-Segovia et al., IEEE Electron Device Letters), and +0.12 V for 0.56 nm of its oxide (Zheng et al., IEEE Transactions on Electron Devices, 2022). Measured with Sc alone, in other stacks: −0.05 V for a whole film of its oxide, with fixed charge taken out (Adachi et al., ECS Transactions 11(4), 157, 2007).", "limits": "There is no silicon channel, gate metal or fixed charge, and the layer was put at the interface by hand. The potentials have no explicit long-range electrostatics. PET-MAD's energies favour large dipoles more than r²SCAN's do, so it probably exaggerates differences between layers. The slab's free faces can set its gap. The melt's height is fixed by an assumed volume for each oxide, which the added thickness mostly repeats.", "note": "This is one small glass. Its step scatters from glass to glass by 0.6 to 1.2 V, depending on the layer, so only the mean of many is a prediction. A state's shares are as the DFT code divides it among the atoms, and another division would give other shares.", "zero_of_the_shifts": "The blank only adds HfO₂ to HfO₂, which should shift nothing, yet its vacuum step lies 0.26 ± 0.05 V from that of the stack with no layer, for an unknown cause. So the zero of these shifts is unsure by about that much, and those from the blank were mostly more negative than the measured ones. This layer's mean shift is negative from the blank and positive from the stack with no layer, so the calculation doesn't show which way it moves a threshold.", "threshold_shift_of_all_cells_V": {"mean": -0.063, "standard_error": 0.067, "cells": 127, "mean_from_the_stack_with_no_layer": 0.198}, "r2SCAN": {"vacuum_step_hafnia_less_silica_eV": -0.27, "slab_gap_eV": 3.752, "highest_filled_state_shares": {"Si": 0.0, "O": 0.95, "Hf": 0.05, "Sc": 0.0, "Al": 0.0}, "lowest_empty_state_shares": {"Si": 0.01, "O": 0.25, "Hf": 0.09, "Sc": 0.66, "Al": 0.0}, "threshold_shift_V": -0.997, "largest_force_left_eV_per_angstrom": 0.104, "dopants": {"Al": {"effective_coordination_number": 4.21, "oxygen_bond_angstrom": 1.796, "share_of_its_oxygens_on_Si": 0.56, "share_of_its_oxygens_on_Hf": 0.78}, "Sc": {"effective_coordination_number": 5.17, "oxygen_bond_angstrom": 2.106, "share_of_its_oxygens_on_Si": 0.12, "share_of_its_oxygens_on_Hf": 0.88}}, "Si_O_Si_bridges": 42, "oxygens_on_one_Si": 12, "O_O_bonds": 0}, "structure_from_the_learned_potentials": {"cell_angstrom": [10.5, 10.5, 29.0], "elements": "Si O Si O O O O O O Si O O Si O O O Si O O O Si O O O Si O O O O O Si O Si Si Si Si Si Si O O O O O Si Si O O O Si O O Si O Si Si O O Si O Si O O O O Si O O O O O Si O O O O Hf O O O O Hf O O Hf O Hf Hf O O O O O Hf O Hf O Hf O Hf Hf Hf O Hf O Hf O Hf O Hf O O Hf O O Hf O Hf O O O O O O Hf Hf Hf Hf O O O O Hf O O O O O O O O O Hf O O O Sc Sc O O O Al Sc O O O Sc O Al O Sc O O O Sc", "tags": "11010110011110111000000011111010111100011100100100101001100110111001000112222112122212121111211211121212221122211211221112111221122222221111221211111111111111111111", "positions_angstrom": [[7.74, 5.642, 11.765], [8.539, 0.114, 12.428], [9.562, 9.841, 6.701], [5.114, 6.239, 14.881], [8.583, 8.67, 6.093], [9.033, 4.628, 11.634], [0.244, 2.272, 11.997], [3.155, 3.699, 8.256], [9.185, 4.072, 5.996], [2.581, 5.19, 13.003], [2.306, 0.515, 10.313], [10.323, 0.311, 10.394], [7.697, 8.245, 9.9], [2.905, 9.26, 7.988], [3.591, 8.748, 10.763], [5.522, 3.373, 9.98], [2.586, 9.47, 9.671], [1.441, 1.63, 7.691], [7.373, 2.01, 6.175], [2.531, 6.176, 7.706], [7.741, 3.559, 6.627], [5.068, 5.57, 7.985], [2.299, 7.861, 5.765], [6.284, 1.317, 8.447], [0.934, 1.44, 10.709], [1.258, 2.836, 9.94], [9.263, 8.475, 9.902], [3.892, 4.227, 12.308], [5.412, 1.837, 14.817], [8.574, 0.166, 7.718], [1.846, 10.085, 14.49], [7.752, 3.458, 8.282], [3.511, 8.265, 12.359], [6.804, 2.551, 9.349], [4.89, 4.483, 10.99], [7.304, 0.388, 11.48], [7.122, 0.737, 7.19], [2.515, 6.272, 6.088], [0.587, 4.054, 7.711], [2.711, 9.424, 13.226], [6.234, 4.915, 11.849], [3.867, 5.429, 10.136], [2.121, 0.061, 5.787], [1.067, 1.28, 6.122], [6.356, 0.661, 14.212], [4.037, 5.784, 5.611], [10.129, 0.573, 5.788], [1.236, 8.627, 9.88], [3.575, 5.255, 8.54], [0.416, 9.106, 7.212], [6.966, 9.55, 10.573], [7.108, 8.424, 6.792], [7.811, 6.309, 13.259], [5.492, 5.781, 6.425], [1.964, 9.177, 6.662], [6.122, 0.666, 12.599], [5.052, 8.086, 12.847], [1.657, 3.068, 8.428], [7.347, 8.009, 8.351], [10.236, 3.767, 12.495], [7.489, 6.817, 10.688], [6.373, 9.893, 6.632], [2.814, 6.753, 12.594], [1.106, 4.684, 12.54], [10.456, 9.184, 10.671], [0.985, 2.749, 5.413], [1.237, 5.369, 5.54], [7.51, 1.773, 10.603], [6.233, 7.219, 6.159], [6.572, 4.59, 6.099], [0.334, 4.105, 6.11], [7.806, 1.146, 14.938], [2.954, 4.757, 14.53], [2.376, 8.126, 21.766], [0.613, 3.192, 23.581], [4.125, 7.012, 22.053], [5.871, 5.605, 21.567], [7.037, 4.136, 14.893], [3.987, 1.81, 20.01], [7.629, 0.385, 23.518], [2.447, 0.42, 19.415], [4.121, 3.196, 23.58], [0.62, 0.383, 23.524], [4.119, 1.761, 22.055], [3.627, 7.582, 17.278], [0.625, 7.009, 22.06], [10.275, 7.673, 15.917], [7.617, 3.195, 23.577], [7.697, 1.394, 19.86], [1.648, 9.265, 18.792], [10.087, 5.794, 15.146], [8.644, 3.1, 16.805], [9.368, 4.345, 23.154], [5.737, 6.034, 17.963], [6.061, 4.787, 19.545], [2.364, 0.349, 21.569], [7.982, 9.94, 16.502], [9.299, 5.807, 17.637], [5.84, 1.148, 19.203], [2.367, 4.344, 23.154], [2.018, 7.396, 18.807], [5.869, 2.876, 21.759], [6.585, 2.732, 16.412], [4.118, 5.636, 23.521], [0.615, 1.758, 22.052], [4.131, 8.444, 23.581], [4.977, 8.163, 18.524], [0.535, 6.722, 19.932], [5.87, 4.346, 23.148], [7.625, 8.445, 23.579], [5.876, 8.129, 21.758], [6.378, 7.612, 14.258], [8.047, 3.935, 19.519], [9.368, 5.605, 21.574], [9.449, 5.372, 19.559], [0.306, 3.964, 18.881], [9.378, 9.597, 23.15], [9.379, 8.126, 21.766], [4.111, 4.428, 19.736], [5.94, 3.028, 18.366], [6.599, 0.841, 17.314], [0.63, 8.442, 23.587], [0.89, 2.968, 15.948], [2.472, 3.462, 19.277], [9.768, 1.991, 15.421], [7.62, 1.761, 22.048], [5.878, 9.594, 23.15], [7.614, 6.543, 19.78], [2.689, 1.886, 17.944], [5.872, 0.352, 21.567], [7.616, 5.637, 23.526], [7.625, 7.012, 22.054], [4.122, 0.385, 23.523], [2.366, 2.873, 21.769], [9.374, 0.352, 21.563], [2.361, 5.6, 21.571], [1.151, 6.747, 17.124], [3.865, 7.246, 19.898], [6.654, 8.722, 17.588], [2.516, 4.56, 17.535], [0.619, 5.634, 23.531], [2.376, 9.594, 23.155], [4.468, 10.047, 18.962], [9.367, 2.879, 21.761], [0.9, 1.692, 19.867], [9.223, 2.277, 18.803], [5.138, 4.274, 14.211], [9.483, 3.543, 13.928], [0.37, 0.418, 14.15], [9.466, 0.742, 17.045], [9.682, 9.797, 13.395], [7.699, 6.984, 17.672], [7.657, 6.73, 15.672], [2.689, 0.73, 15.232], [0.013, 8.82, 12.231], [0.484, 4.808, 16.861], [8.973, 9.001, 14.798], [8.41, 5.291, 14.758], [4.715, 3.76, 16.136], [2.865, 2.506, 16.067], [6.329, 9.627, 14.867], [1.269, 8.805, 15.293], [9.152, 8.487, 17.347], [4.001, 5.676, 16.571]]}, "structure_after_r2SCAN": {"cell_angstrom": [10.5, 10.5, 29.0], "elements": "Si O Si O O O O O O Si O O Si O O O Si O O O Si O O O Si O O O O O Si O Si Si Si Si Si Si O O O O O Si Si O O O Si O O Si O Si Si O O Si O Si O O O O Si O O O O O Si O O O O Hf O O O O Hf O O Hf O Hf Hf O O O O O Hf O Hf O Hf O Hf Hf Hf O Hf O Hf O Hf O Hf O O Hf O O Hf O Hf O O O O O O Hf Hf Hf Hf O O O O Hf O O O O O O O O O Hf O O O Sc Sc O O O Al Sc O O O Sc O Al O Sc O O O Sc", "tags": "11010110011110111000000011111010111100011100100100101001100110111001000112222112122212121111211211121212221122211211221112111221122222221111221211111111111111111111", "positions_angstrom": [[7.919, 5.613, 11.657], [8.698, 0.17, 12.362], [9.562, 9.841, 6.701], [5.317, 6.199, 14.741], [8.583, 8.67, 6.093], [9.208, 4.593, 11.508], [0.411, 2.236, 12.01], [3.155, 3.699, 8.256], [9.185, 4.072, 5.996], [2.736, 5.197, 12.951], [2.422, 0.495, 10.318], [10.448, 0.29, 10.343], [7.836, 8.249, 9.85], [2.905, 9.26, 7.988], [3.769, 8.721, 10.661], [5.539, 3.335, 9.951], [2.692, 9.453, 9.665], [1.441, 1.63, 7.691], [7.373, 2.01, 6.175], [2.531, 6.176, 7.706], [7.741, 3.559, 6.627], [5.068, 5.57, 7.985], [2.299, 7.861, 5.765], [6.284, 1.317, 8.447], [1.053, 1.407, 10.708], [1.304, 2.818, 9.938], [9.394, 8.512, 9.71], [4.05, 4.234, 12.268], [5.585, 1.81, 14.708], [8.574, 0.166, 7.718], [2.022, 10.058, 14.346], [7.752, 3.458, 8.282], [3.702, 8.241, 12.26], [6.833, 2.54, 9.339], [4.992, 4.503, 10.932], [7.447, 0.395, 11.427], [7.122, 0.737, 7.19], [2.515, 6.272, 6.088], [0.587, 4.054, 7.711], [2.868, 9.402, 13.07], [6.394, 4.925, 11.694], [3.912, 5.429, 10.122], [2.121, 0.061, 5.787], [1.067, 1.28, 6.122], [6.518, 0.62, 14.121], [4.037, 5.784, 5.611], [10.129, 0.573, 5.788], [1.371, 8.58, 9.9], [3.575, 5.255, 8.54], [0.416, 9.106, 7.212], [7.13, 9.544, 10.543], [7.108, 8.424, 6.792], [7.995, 6.266, 13.144], [5.492, 5.781, 6.425], [1.964, 9.177, 6.662], [6.246, 0.628, 12.516], [5.245, 8.054, 12.732], [1.657, 3.068, 8.428], [7.347, 8.009, 8.351], [10.405, 3.765, 12.411], [7.707, 6.813, 10.61], [6.373, 9.893, 6.632], [2.98, 6.748, 12.515], [1.278, 4.677, 12.44], [10.552, 9.155, 10.595], [0.985, 2.749, 5.413], [1.237, 5.369, 5.54], [7.608, 1.784, 10.55], [6.233, 7.219, 6.159], [6.572, 4.59, 6.099], [0.334, 4.105, 6.11], [7.984, 1.118, 14.799], [3.09, 4.764, 14.474], [2.605, 7.99, 21.547], [0.842, 3.056, 23.362], [4.354, 6.876, 21.834], [6.099, 5.47, 21.348], [7.225, 4.113, 14.745], [4.193, 1.734, 19.795], [7.858, 0.249, 23.299], [2.663, 0.332, 19.196], [4.35, 3.06, 23.361], [0.848, 0.247, 23.305], [4.347, 1.625, 21.836], [3.855, 7.548, 17.096], [0.854, 6.873, 21.841], [10.483, 7.626, 15.784], [7.846, 3.059, 23.358], [7.921, 1.283, 19.647], [1.85, 9.167, 18.632], [10.295, 5.774, 14.97], [8.852, 3.068, 16.625], [9.596, 4.209, 22.935], [5.962, 5.992, 17.783], [6.289, 4.706, 19.345], [2.592, 0.213, 21.35], [8.2, 9.899, 16.387], [9.546, 5.782, 17.442], [6.054, 1.066, 19.014], [2.596, 4.208, 22.936], [2.248, 7.309, 18.63], [6.098, 2.741, 21.54], [6.798, 2.693, 16.267], [4.346, 5.5, 23.302], [0.844, 1.623, 21.833], [4.36, 8.308, 23.362], [5.194, 8.101, 18.347], [0.767, 6.602, 19.72], [6.099, 4.21, 22.93], [7.853, 8.309, 23.36], [6.104, 7.993, 21.539], [6.578, 7.576, 14.156], [8.276, 3.834, 19.318], [9.597, 5.469, 21.355], [9.678, 5.259, 19.351], [0.525, 3.872, 18.663], [9.607, 9.461, 22.931], [9.607, 7.991, 21.547], [4.345, 4.353, 19.521], [6.155, 2.953, 18.201], [6.794, 0.791, 17.132], [0.858, 8.306, 23.368], [1.094, 2.925, 15.746], [2.706, 3.376, 19.11], [9.958, 1.959, 15.27], [7.849, 1.625, 21.829], [6.106, 9.458, 22.931], [7.851, 6.444, 19.596], [2.894, 1.823, 17.742], [6.101, 0.216, 21.348], [7.845, 5.501, 23.308], [7.854, 6.876, 21.835], [4.35, 0.249, 23.304], [2.595, 2.737, 21.55], [9.602, 0.216, 21.344], [2.59, 5.465, 21.352], [1.404, 6.694, 16.92], [4.094, 7.157, 19.696], [6.894, 8.695, 17.479], [2.726, 4.499, 17.372], [0.848, 5.498, 23.312], [2.605, 9.458, 22.936], [4.664, 9.977, 18.763], [9.596, 2.743, 21.542], [1.101, 1.589, 19.66], [9.47, 2.166, 18.642], [5.344, 4.238, 14.105], [9.624, 3.569, 13.827], [0.544, 0.37, 14.012], [9.687, 0.72, 16.897], [9.814, 9.781, 13.303], [7.942, 6.957, 17.551], [7.862, 6.693, 15.542], [2.888, 0.699, 15.053], [0.027, 8.733, 12.136], [0.723, 4.761, 16.67], [9.123, 8.96, 14.683], [8.617, 5.251, 14.628], [4.929, 3.738, 15.998], [3.075, 2.475, 15.894], [6.496, 9.59, 14.763], [1.457, 8.78, 15.15], [9.385, 8.458, 17.219], [4.195, 5.638, 16.429]]}, "run_times": ["melt and quench of 2 cells with the learned potential PET-MAD, 64 runs (164 atoms): 2,057 to 5,938 s each on 4 vCPUs (AMD EPYC, Intel Xeon).", "r²SCAN relaxation, 128 runs (164 atoms): 103 to 852 s each on 16 vCPUs (AMD EPYC, Intel Xeon).", "HSE06 single point, 4 runs (164 atoms): 403 to 654 s each on 16 vCPUs (AMD EPYC)."]}